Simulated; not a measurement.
{"formula": "Li3SbO4", "space_group": "P2/c", "property": "Seebeck coefficient against doping and temperature", "of": {"carriers": "holes"}, "method": {"name": "Boltzmann equation at a constant relaxation time, on HSE06's bands with spin–orbit coupling, as our own script fitted them to its levels and r²SCAN's", "program": "The DFT code and BoltzTraP2 26.3.1", "known_error": "In our only tests with gaps over 1 eV in r²SCAN, on three oxides and TiCoSb, whose gaps reach 2.2 eV, it fell short of all 14 measured coefficients, typically by a third."}, "notes": ["BoltzTraP2 interpolated the bands from 327 k-points that symmetry leaves distinct, and misses further points near the edges by about 1 meV.", "Each mass is that of one parabolic band with as many holes and the same conductivity or Seebeck coefficient.", "The values without an axis are for grains of all orientations side by side. In so low a symmetry the axes are the conductivity's principal ones, which are found anew at each doping and temperature.", "While one sign of carrier conducts, the coefficient depends on how the relaxation time changes with energy, and not on its length. The second set of values has scattering in proportion to the density of states, which in doped crystals missed measurements by more, nearly always falling short, and sometimes had the wrong sign.", "Doping only moves the Fermi level in the static crystal's bands, which is crude at 10²¹ per cm³. Phonon drag and polarons are left out, and whether the crystal can be so doped or so heated isn't calculated.", "The remaining notes are on the crystal's structure and ground state.", "The gap in r²SCAN is typically 20 to 30% too narrow, by our tests."], "caution": "Some of these results are doubtful; see the notes after them.", "structure": {"cell": {"a": 5.113, "b": 6.079, "c": 5.113, "beta": 108.54}, "sites": [["Li", "2e", 0, 0.0709, 0.25], ["Li", "2e", 0, 0.6469, 0.25], ["Li", "2f", 0.5, 0.8891, 0.25], ["Sb", "2f", 0.5, 0.3555, 0.25], ["O", "4g", 0.255, 0.1386, 0.0227], ["O", "4g", 0.2762, 0.3977, 0.5061]], "relaxed_in": "r²SCAN", "starting_structure": "a measured one from the Crystallography Open Database"}, "values": {"net_doping_per_cm3": [1e+18, 1e+19, 1e+20, 1e+21], "seebeck_coefficient_microvolt_per_K": {"300 K": [710, 512, 318, 151], "600 K": [818, 619, 422, 232], "900 K": [868, 670, 472, 276]}, "seebeck_coefficient_with_scattering_by_density_of_states_microvolt_per_K": {"300 K": [613, 416, 225, 71], "600 K": [732, 534, 338, 154], "900 K": [799, 600, 403, 211]}, "seebeck_coefficient_by_axis_microvolt_per_K": {"best conducting": {"300 K": [698, 500, 306, 140], "600 K": [802, 604, 406, 216], "900 K": [850, 652, 454, 258]}, "second": {"300 K": [725, 527, 332, 162], "600 K": [834, 635, 438, 247], "900 K": [882, 684, 486, 290]}, "third": {"300 K": [745, 547, 351, 176], "600 K": [850, 652, 454, 262], "900 K": [899, 701, 502, 306]}}, "conductivity_over_relaxation_time_1e18_per_ohm_m_s": {"300 K": [0.013, 0.13, 1.2, 11], "600 K": [0.0087, 0.087, 0.87, 8.1], "900 K": [0.0065, 0.065, 0.65, 6.2]}, "conductivity_over_relaxation_time_by_axis_1e18_per_ohm_m_s": {"best conducting": {"300 K": [0.025, 0.25, 2.4, 20], "600 K": [0.016, 0.16, 1.5, 14], "900 K": [0.011, 0.11, 1.1, 10]}, "second": {"300 K": [0.0077, 0.077, 0.76, 7.0], "600 K": [0.006, 0.06, 0.6, 5.7], "900 K": [0.0048, 0.048, 0.48, 4.7]}, "third": {"300 K": [0.0052, 0.052, 0.52, 5.2], "600 K": [0.0046, 0.046, 0.46, 4.5], "900 K": [0.004, 0.04, 0.4, 4.0]}}, "fermi_level_below_the_valence_band_top_eV": {"300 K": [-0.14, -0.08, -0.02, 0.05], "600 K": [-0.36, -0.24, -0.12, 0.0], "900 K": [-0.61, -0.43, -0.25, -0.07]}, "conductivity_mass_in_electron_masses": {"300 K": [2.2, 2.2, 2.3, 2.6], "600 K": [3.2, 3.2, 3.3, 3.5], "900 K": [4.3, 4.3, 4.3, 4.5]}, "seebeck_mass_in_electron_masses": {"300 K": [5.3, 5.4, 5.5, 6.2], "600 K": [6.2, 6.2, 6.2, 6.3], "900 K": [6.1, 6.1, 6.1, 6.0]}, "highest_power_factor_over_relaxation_time_1e10_W_per_m_K2_s": {"300 K": 24, "600 K": 43, "900 K": 47}, "doping_at_that_power_factor_per_cm3": {"300 K": 1e+21, "600 K": 1e+21, "900 K": 1e+21}, "seebeck_coefficient_at_that_power_factor_microvolt_per_K": {"300 K": 151, "600 K": 232, "900 K": 276}, "gap_of_these_bands_eV": 5.15}, "ground_state": {"method": "r²SCAN", "program": "dft", "energy_above_hull_meV_per_atom": 0, "magnetic_order": "none"}, "notes_on_the_results": {"notes": ["The bands are r²SCAN's, corrected by a fit to HSE06's own levels at 44 k-points. Near the edges the fit misses a point that is left out of it by about 5 meV, on average.", "The bands have a gap of 5.15 eV, against a gap of 4.10 eV in r²SCAN with spin–orbit coupling.", "Within 0.3 eV of their top, the valence bands have maxima at the zone-boundary point k = (0, 0.5, 0) (one valley), at a point near k = (0.26, 0.5, −0.4) (2 valleys, 0.02 eV lower), at the zone-boundary point k = (0.5, 0, −0.5) (one valley, 0.12 eV lower), at a point near k = (0.29, 0.5, −0.24) (2 valleys, 0.13 eV lower) and further off at other points. Here k is in the reciprocal axes of the conventional cell. Valleys with a barrier of under 15 meV between them count as one.", "The highest power factor is sought among the dopings of 10¹⁷ to 10²¹ per cm³ that give the coefficient the carriers' own sign, and leave the Fermi level within 0.5 eV of the gap. At 300, 600 and 900 K it is still rising at one of those limits."]}, "run_times": {"this_property": ["r²SCAN+SOC single point with band energies, 6 runs (16 atoms, 60 k-points): from 7 s (bands at 5 k-points) to 26 s (bands at 138 k-points) on 16 vCPUs (AMD EPYC), summing to 89 s.", "Gaussian-process model of a hybrid's correction to the bands, 3 runs: 2 to 4 s each on 4 vCPUs (AMD EPYC), summing to 8 s.", "HSE06+SOC single point with band energies, 2 runs (16 atoms, 36 k-points, light settings): 39 s (bands at 12 k-points) and 45 s (bands at 18 k-points) on 16 vCPUs (AMD EPYC).", "BoltzTraP2, band interpolation and Boltzmann transport (16 atoms, 11 bands, 327 irreducible k-points): 9 s on 4 vCPUs (AMD EPYC).", "BoltzTraP2, band interpolation and search for valleys (16 atoms, 11 bands, 327 irreducible k-points): 5 s on 4 vCPUs (AMD EPYC).", "Together these used 48 vCPU-minutes."]}}